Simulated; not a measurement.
{"formula": "Al2GeO5", "space_group": "Pnnm", "property": "large polarons", "method": {"name": "r²SCAN, by Fröhlich's model and Feynman's solution of it, from the band masses, the Born charges and the vibrations at Γ", "program": "dft", "known_error": "In our tests on six simple semiconductors and halides, the electrons' coupling lay within 20% of the value that follows from measurements in five (listed by Devreese, arXiv:cond-mat/0004497) and was half of it in CuCl (whose measured phonon we took from memory), and holes, edges of d or f bands and compounds of Pb, Bi or Po weren't tested."}, "notes": ["Masses are in electron masses, at the polar phonons' energy from each band edge, and α is the Fröhlich coupling. The model leaves out short-range forces, which can trap a carrier whatever its α.", "The remaining notes are on the crystal's structure and ground state.", "The gap in r²SCAN is typically 20 to 30% too narrow, by our tests."], "caution": "Some of these results are doubtful; see the notes after them.", "values": {"electron_frohlich_coupling": null, "electron_polaron_binding_meV": null, "electron_polaron_mass_m_e": null, "hole_frohlich_coupling": null, "hole_polaron_binding_meV": null, "hole_polaron_mass_m_e": null, "mean_longitudinal_polar_phonon_meV": null}, "structure": {"cell": {"a": 7.933, "b": 8.048, "c": 5.664}, "sites": [["Al", "4e", 0, 0, 0.2431], ["Al", "4g", 0.1287, 0.3622, 0], ["Ge", "4g", 0.2461, 0.7531, 0], ["O", "4g", 0.0717, 0.1387, 0], ["O", "4g", 0.0973, 0.5969, 0], ["O", "4g", 0.4328, 0.6359, 0], ["O", "8h", 0.2281, 0.8775, 0.2512]], "relaxed_in": "r²SCAN", "starting_structure": "a calculated one from the Alexandria database"}, "ground_state": {"method": "r²SCAN", "program": "dft", "energy_above_hull_meV_per_atom": 22, "magnetic_order": "none"}, "notes_on_the_results": {"notes": ["A vibration at Γ is too near zero to tell whether the crystal would distort. It lies at 26i cm⁻¹, and its kinetic energy is 82% O and 16% Ge.", "ε∞ is 2.85. What follows is for the undistorted crystal, and leaves out any vibration that stays imaginary with the long wave's own field. By the others, 1/ε∞ − 1/ε₀, as a mean over directions, is 0.212. The longitudinal polar modes that screen most lie between 56 and 115 meV. Of all this, only ε∞ counts as a value.", "Electrons, at Γ: the conductivity mass is 0.43, and α uses ⟨√m⟩² = 0.43. Summed over the polar modes, α is 1.74, and with a mean phonon of 89 meV the length √(ħ/2mω) is 10.0 Å. The polaron is bound by 158 meV, and its mass is 0.59. None of these numbers for the electrons counts as a value, since the crystal may distort.", "Holes, at Γ: the conductivity mass is 3.0, and α uses ⟨√m⟩² = 3.5. Summed over the polar modes, α is 4.88, and with a mean phonon of 90 meV the length √(ħ/2mω) is 3.5 Å. The polaron is bound by 471 meV, and its mass is 20. With the band's anisotropy, the coupling is taken to add to the polaron's mass as α = 5.93 would in a round band. By direction and band, the masses run from about 1.7 to 9.6 or more, so one mass stands for them only roughly. The polaron's mass is unsure, since at so strong a coupling it rises steeply with any error in α, and the carrier may trap itself. None of these numbers for the holes counts as a value, since the crystal may distort.", "The remaining notes are on the crystal's structure and ground state.", "The crystal lies 22 meV per atom above another structure of this formula, one built by analogy with a form of Al₂SiO₅, in space group P-1."]}, "run_times": {"this_property": ["r²SCAN DFPT Γ-point phonons, permittivity and Born charges with their ground state (32 atoms, 24 k-points, 96-point k-mesh for the field's response in a reduced basis): 8.5 min on 16 vCPUs (AMD EPYC).", "r²SCAN single point with band energies (32 atoms, 24 k-points, bands at 56 k-points): 12 s on 16 vCPUs (AMD EPYC).", "Together these used 2.3 vCPU-hours."]}}